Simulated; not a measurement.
{"formula": "Nb4MoRu3", "space_group": "Pmmm", "property": "plasma frequency and Fermi velocity", "method": {"name": "r²SCAN", "program": "The DFT code and BoltzTraP2 26.3.1", "known_error": "In our tests on 28 metals, its plasma frequencies missed the measured ones by 13% in the median and were mostly too high, most of all in the magnets Fe and FeSn, at 1.7 and 2.6 times the measured."}, "notes": ["BoltzTraP2 interpolated the bands from 276 irreducible k-points. The sums over the Fermi surface are at 300 K, without spin–orbit coupling. The plasma frequency is Drude's, unscreened. All electrons are taken to have one mean free path λ, which isn't calculated. Correlations that make electrons heavier are left out.", "These are the figures of the magnetic order that is given, and can change much with that order."], "caution": "The crystal's structure or ground state is in some doubt; see the notes after the results.", "values": {"plasma_frequency_eV": 4.42, "rms_fermi_velocity_1e5_m_per_s": 3.64, "resistivity_times_mean_free_path_1e-16_ohm_m2": 10.2, "lowest_plasma_frequency_eV": 3.34, "highest_plasma_frequency_eV": 4.97, "resistivity_times_mean_free_path_along_best_axis_1e-16_ohm_m2": 8.26, "resistivity_times_mean_free_path_along_worst_axis_1e-16_ohm_m2": 16.2, "spin_polarisation_of_current_percent": 1}, "structure": {"cell": {"a": 3.209, "b": 4.469, "c": 8.919}, "sites": [["Nb", "1a", 0, 0, 0], ["Nb", "1c", 0, 0, 0.5], ["Nb", "2r", 0, 0.5, 0.246], ["Mo", "1f", 0.5, 0.5, 0], ["Ru", "1h", 0.5, 0.5, 0.5], ["Ru", "2s", 0.5, 0, 0.2574]], "relaxed_in": "r²SCAN", "starting_structure": "a calculated one from the Alexandria database"}, "ground_state": {"method": "r²SCAN", "program": "dft", "energy_above_hull_meV_per_atom": 37, "magnetic_order": "ferromagnetic", "kind_of_order_is_decided_in_this_method": false}, "notes_on_the_results": {"notes": ["The plasma frequency is 4.97 eV along b, 4.76 along a and 3.34 along c, with a root mean square of 4.42.", "The resistivity times λ is 8.26 × 10⁻¹⁶ Ω m² along b, 8.88 along a and 16.2 along c, with a harmonic mean of 10.2.", "The mean plasma frequency is 3.14 eV for the majority spin and 3.11 eV for the minority spin, which add in squares. In these sums the two spins have 0.50 and 0.41 states per eV and atom, with root-mean-square velocities of 3.48 and 3.81 × 10⁵ m/s. With one relaxation time, the current's spin polarisation is 1%, in favour of the majority spin.", "The remaining notes are on the crystal's structure and ground state.", "The magnetic order is undecided, since the lowest states are too close to rank with confidence. DFT often gives a metal weak moments that the real one lacks, so this one's may not be real."]}, "run_times": {"this_property": ["r²SCAN single point with band energies, 3 runs (8 atoms, 640 k-points, spin-polarised): from 15 s (bands at 276 k-points) to 30 s (bands at 320 k-points) on 16 vCPUs (AMD EPYC), summing to 66 s.", "BoltzTraP2, band interpolation and Boltzmann transport, 2 runs (8 atoms): 11 s (26 bands, 115 irreducible k-points) and 12 s (25 bands, 276 irreducible k-points) on 4 vCPUs (AMD EPYC).", "Together these used 19 vCPU-minutes."]}}